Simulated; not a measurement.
{"formula": "Ca2Pt3CuSn4", "space_group": "P-4m2", "property": "Mössbauer parameters", "of": {"nucleus": "119Sn"}, "method": {"name": "r²SCAN", "program": "dft", "known_error": "In our tests its isomer shifts missed 27 measured ones by 0.12 mm/s on average, and its splittings were typically a quarter off, and too large for tin(II)."}, "notes": ["The parameters are for atoms at rest. Velocities are for the γ ray of 23.87 keV. The splitting has the sign of eQVzz, for the excited level's tabulated quadrupole moment Q of −132 mb (Stone, IAEA, INDC(NDS)-0833, 2021). A site's number counts its element's sites in the structure's order.", "The isomer shift is against CaSnO₃ or SnO₂, from the density at the nucleus by a straight line that is fitted to the measured shifts of 27 sites. How well it ranks similar crystals hasn't been tested.", "Spin–orbit coupling is left out, which can move the gradients at and beside Pt and Sn. In our tests it moved some heavy elements' by next to nothing, and Bi's in Bi₂Se₃ by over half."], "structure": {"cell": {"a": 4.522, "c": 10.795}, "sites": [["Ca", "2g", 0, 0.5, 0.2398], ["Pt", "1a", 0, 0, 0], ["Pt", "2g", 0, 0.5, 0.6324], ["Cu", "1b", 0.5, 0.5, 0], ["Sn", "1c", 0.5, 0.5, 0.5], ["Sn", "1d", 0, 0, 0.5], ["Sn", "2g", 0, 0.5, 0.8744]], "relaxed_in": "r²SCAN", "starting_structure": "a calculated one from the Alexandria database"}, "values": {"sites": {"Sn1": {"isomer_shift_mm_per_s": 1.62, "quadrupole_splitting_mm_per_s": 0.65, "Vzz_1e21_V_per_m2": -7.88, "asymmetry": 0, "Vzz_axis": "along c"}, "Sn2": {"isomer_shift_mm_per_s": 1.64, "quadrupole_splitting_mm_per_s": 0.67, "Vzz_1e21_V_per_m2": -8.06, "asymmetry": 0, "Vzz_axis": "along c"}, "Sn3": {"isomer_shift_mm_per_s": 1.69, "quadrupole_splitting_mm_per_s": -0.26, "Vzz_1e21_V_per_m2": 3.04, "asymmetry": 0.37, "Vzz_axis": "at right angles to c"}}, "mean_isomer_shift_mm_per_s": 1.66}, "ground_state": {"method": "r²SCAN", "program": "dft", "energy_above_hull_meV_per_atom": 64, "magnetic_order": "none"}, "notes_on_the_results": {"notes": ["By Löwdin's projections, Sn1's valence shell holds 1.39 s and 2.80 p electrons, of which the p orbital along the axis of Vzz holds 1.06 electrons, and the two across it 0.87 each on average; Sn2's valence shell holds 1.40 s and 2.80 p electrons, of which the p orbital along the axis of Vzz holds 1.06 electrons, and the two across it 0.87 each on average; Sn3's valence shell holds 1.47 s and 3.09 p electrons, of which the p orbital along the axis of Vzz holds 1.08 electrons, and the two across it 1.01 each on average. These counts move charge from anions to cations, so they compare only between sites with like neighbours, and to about 0.03 electron. In our tests an imbalance of under 0.2 electron followed the gradient poorly. In a few test crystals an s electron was worth about +3.6 mm/s of shift, and a p electron −0.4."]}, "run_times": {"this_property": ["r²SCAN single point with electric field gradients (10 atoms, 1,800 k-points): 28 s on 16 vCPUs (AMD EPYC).", "r²SCAN single point with electric field gradients (10 atoms, 784 k-points): 59 s on 4 vCPUs (AMD EPYC).", "r²SCAN single point (10 atoms, 384 k-points): 43 s on 4 vCPUs (AMD EPYC).", "Together these used 14 vCPU-minutes."]}}